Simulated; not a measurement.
{"title": "Co-reactant's ligand exchange, on amorphous InGaZnO₄ with 6.9 OH per nm²: first AlMe₂(OiPr) monomer binds at O–H and loses Me as CH₄; and in this step H₂O replaces the grafted group's Me with OH, releasing CH₄", "sort": "co-reactant's ligand exchange", "process": "Steps of this sort occur in a co-reactant's half-cycle of atomic layer deposition. These molecules and this surface are one of many combinations that were calculated for comparison, and need not be a working process.", "equation": "O–AlMe(OiPr)* + H₂O → O–Al(OH)(OiPr)* + CH₄", "notation": "A star marks what is bound to the surface. The atoms before a grafted atom count the surface's hydrogens that its ligands have taken, and it may be bonded to more. Me is methyl and OiPr is isopropoxo.", "surface": "amorphous InGaZnO₄ with 6.9 OH per nm², carrying the product of O–H* + AlMe₂(OiPr) → O–AlMe(OiPr)* + CH₄. Its Al atom is bonded to two O of the face's own", "molecules": ["AlMe₂(OiPr), isopropoxodimethylaluminium (DMAI)", "H₂O, water", "CH₄, methane"], "series": [{"series": "on several surfaces: first AlMe₂(OiPr) monomer binds at X–H and loses Me as CH₄; and in this step H₂O replaces the grafted group's Me with OH, releasing CH₄", "what_changes": "the surface", "here": "amorphous InGaZnO₄ with 6.9 OH per nm²"}, {"series": "on amorphous InGaZnO₄ with 6.9 OH per nm²: first a precursor of Al binds at O–H and loses Me as CH₄; and in this step H₂O replaces the grafted group's Me with OH, releasing CH₄", "what_changes": "the rest of the precursor", "here": "AlMe₂(OiPr) monomer"}], "method": {"slab": "The slab was cut from a glass that the learned potential PET-MAD-S 1.6 quenched from the melt, and that r²SCAN+rVV10 relaxed to zero stress. Its lower part is held, and carries three split water molecules. That potential placed the water, and annealed the slab, and r²SCAN+rVV10 then chose among several forms. This is one patch of 1.2 nm² of one glass, whose sites differ from each other and from other patches'. For this record DFT relaxed all but the 49 held atoms of the slab's 120 (AlGa₁₂In₁₂Zn₁₂C₄H₂₃O₅₆), in a periodic cell of 10.83 by 10.76 Å at 88° (1.16 nm²) that is 27.5 Å high.", "dft": "Plane-wave PAW DFT in our DFT code, with a cutoff of 540 eV (around which the plane waves fade out), the Γ point alone, Gaussian smearing of 0.01 eV and a dipole correction. Each gas is one molecule in a box, at the same cutoff. Structures were converged on r²SCAN+rVV10's own forces, to 0.03 eV/Å unless a doubt says otherwise, by our optimiser, in which a learned potential only chooses the next point. Each energy is then a single point with a search for lower electronic states, magnetic ones included. The values in HSE06-D3(BJ), rev-vdW-DF2, RPBE and ωB97M-V are such single points on r²SCAN+rVV10's structures, and not those methods' own minima or saddles. RPBE has no dispersion term, so can put a state that dispersion binds, as it does a large adsorbed molecule, far too high.", "search": "Paths were searched with the potential PET-MAD (PET-MAD-S 1.6, learned from r²SCAN without spin), with D3(BJ) added. From 1 choice of reacting atoms it relaxed 224 poses with the bonds half made, tried to climb from 32 of them to saddles, and drove the bonds from 20 other starts, and found 50 paths, repeats included. A second learned potential made 141 further searches for saddles and relaxed 200 poses of the adsorbed gas. 4 of the lowest paths were then tried in DFT. The record gives one that runs downhill from the gas if there is one, and otherwise the lowest, preferring those without side reactions. Each saddle has a negative curvature in DFT, and was followed down on both sides. A lower path, or another reaction altogether, may exist. Any barrier between the gas and the path's start wasn't searched for in DFT.", "zero_point_terms": "They are harmonic, from the vibrations of 11 atoms at and around the reacting bonds, with all the others held. Each is for r²SCAN+rVV10's own states, and needn't suit a method whose value is between others.", "warnings": "The optimiser's points go through the program's interface for dynamics, which can warn of a trajectory's energy whenever the search jumps to an unrelated structure. A real change of electronic state at a given structure shows against its single point, and is then listed as a doubt."}, "known_errors": ["This sort of step missed our check against measurements. Against 4 measured apparent activation energies, of silanes with silica's OH and of water with Al–CH₃, with zero-point terms added, r²SCAN+rVV10 was off by 0.27 eV on average (31% of their mean size), and too low in 2. On the same structures the error was 0.26 eV (30%) in HSE06-D3(BJ), 0.28 eV (33%) in rev-vdW-DF2, 0.48 eV (56%) in RPBE. Of 5 differences over 0.3 eV between those cases, r²SCAN+rVV10 had the right sign in 3, and was off by 0.45 eV (55%) on average. One reference was measured in supercritical CO₂, and one is our slope through two measured rates. No barrier of a metal precursor, or on a nitride, was checked. As a rough test of energies, one molecule's ligand exchanges in r²SCAN+rVV10 released this share of a whole cycle's measured heat, which includes the film's condensation: 72% for Al₂O₃.", "In 97 random steps of this kind, searched with one potential, a second search with twice the tries found a path more than 0.1 eV lower, or one with no barrier, in 16, where barriers averaged 0.9 eV. Three slower ones hadn't ended, and neither search can find a mechanism that wasn't among its routes.", "On our structures, mostly of non-metals, VASP's single points repeated 133 of r²SCAN+rVV10's barriers to 0.008 eV on average (1% of their mean size), and 159 reaction energies to 0.012 eV (1%). A finer k-mesh moved such values by under 0.01 eV on average (under 1%), and by 0.17 eV at most.", "Energies are electronic ones, extrapolated to no smearing, with no zero-point, thermal or entropy terms and no spin–orbit coupling. They hold for this slab and coverage, and the slab's size wasn't varied for this case."], "reacting_bonds": {"site_and_mechanism": "at the grafted Al, with the molecule's hydrogen going straight to the Me", "bonds_to_form": ["H122–C106", "Al105–O121"], "bonds_to_break": ["O121–H122", "Al105–C106"]}, "outcome": "One saddle was found on the path.", "values": [{"quantity": "barrier", "definition": "The energy of the saddle less that of the path's start.", "eV": {"r²SCAN+rVV10": 1.29, "HSE06-D3(BJ)": 1.35, "rev-vdW-DF2": 1.28, "RPBE": 1.09, "ωB97M-V": 1.43}, "agreement": "The slab's 4 methods with dispersion span 0.15 eV, or 12% of r²SCAN+rVV10's value.", "zero_point_term_to_add_eV": {"r²SCAN+rVV10": -0.11}}, {"quantity": "saddle's energy from the gas", "definition": "The energy of the saddle less that of the reactants apart. It's negative where the saddle lies below the gas's level.", "eV": {"r²SCAN+rVV10": 0.37, "HSE06-D3(BJ)": 0.5, "rev-vdW-DF2": 0.47, "RPBE": 0.85, "ωB97M-V": 0.57}, "agreement": "The slab's 4 methods with dispersion agree on the sign, and span 0.20 eV, or 54% of r²SCAN+rVV10's value. RPBE, without dispersion, has the same sign as r²SCAN+rVV10.", "zero_point_term_to_add_eV": {"r²SCAN+rVV10": 0.0}}, {"quantity": "reverse barrier", "definition": "The energy of the saddle less that of the path's end.", "eV": {"r²SCAN+rVV10": 1.99, "HSE06-D3(BJ)": 2.0, "rev-vdW-DF2": 1.96, "RPBE": 2.03, "ωB97M-V": 2.13}, "agreement": "The slab's 4 methods with dispersion span 0.17 eV, or 9% of r²SCAN+rVV10's value.", "zero_point_term_to_add_eV": {"r²SCAN+rVV10": -0.09}}, {"quantity": "adsorption energy", "definition": "The energy of the path's start less that of the reactants apart. It's negative where the gas binds, before it reacts. Only places near the reacting sites were searched.", "eV": {"r²SCAN+rVV10": -0.93, "HSE06-D3(BJ)": -0.85, "rev-vdW-DF2": -0.81, "RPBE": -0.23, "ωB97M-V": -0.86}, "agreement": "The slab's 4 methods with dispersion agree on the sign, and span 0.12 eV, or 13% of r²SCAN+rVV10's value. RPBE, without dispersion, has the same sign as r²SCAN+rVV10.", "zero_point_term_to_add_eV": {"r²SCAN+rVV10": 0.11}}, {"quantity": "reaction energy", "definition": "The energy of the products apart less that of the reactants apart. It's negative where the step releases energy. The surface after was relaxed from this path's end, and may not be in its lowest form.", "eV": {"r²SCAN+rVV10": -1.45, "HSE06-D3(BJ)": -1.33, "rev-vdW-DF2": -1.37, "RPBE": -1.34, "ωB97M-V": -1.4}, "agreement": "The slab's 4 methods with dispersion agree on the sign, and span 0.12 eV, or 8% of r²SCAN+rVV10's value. RPBE, without dispersion, has the same sign as r²SCAN+rVV10.", "zero_point_term_to_add_eV": {"r²SCAN+rVV10": 0.04}}, {"quantity": "reaction energy before anything leaves", "definition": "The energy of the path's end less that of the reactants apart.", "eV": {"r²SCAN+rVV10": -1.63, "HSE06-D3(BJ)": -1.5, "rev-vdW-DF2": -1.49, "RPBE": -1.17, "ωB97M-V": -1.57}, "agreement": "The slab's 4 methods with dispersion agree on the sign, and span 0.14 eV, or 9% of r²SCAN+rVV10's value. RPBE, without dispersion, has the same sign as r²SCAN+rVV10.", "zero_point_term_to_add_eV": {"r²SCAN+rVV10": 0.09}}, {"quantity": "desorption energy of what leaves", "definition": "The energy of the products apart less that of the path's end. It includes the surface's relaxation afterwards, and no barrier to it was searched for.", "eV": {"r²SCAN+rVV10": 0.18, "HSE06-D3(BJ)": 0.16, "rev-vdW-DF2": 0.12, "RPBE": -0.17, "ωB97M-V": 0.17}, "agreement": "The slab's 4 methods with dispersion agree on the sign, and span 0.06 eV, or 33% of r²SCAN+rVV10's value. RPBE, without dispersion, has the opposite sign to r²SCAN+rVV10.", "zero_point_term_to_add_eV": {"r²SCAN+rVV10": -0.05}}], "rate_constants": {"about": "log₁₀ of rates in s⁻¹ over one saddle at one site, by harmonic transition-state theory. Each takes its method's energies, and r²SCAN+rVV10's quantum vibrations of the atoms that the zero-point terms cover, with those under 50 cm⁻¹ raised to that. The spread is that of the methods with dispersion. It isn't the whole error, since tunnelling, other paths, anharmonic motion and the other atoms' entropy are left out. None is given where a barrier is too low for the theory, or from a molecule that the method binds by under 3kT. They haven't been checked against measurements, and aren't rates of growth or etching.", "tables": [{"of": "From the gas over the saddle. It's for a free site and an ideal gas at 1 Torr, and holds while adsorbed molecules mostly desorb again. None is given where they would mostly fill the site.", "rates": [{"celsius": 100, "log10_per_second": {"r²SCAN+rVV10": null, "HSE06-D3(BJ)": -4.5, "rev-vdW-DF2": -4.1, "RPBE": -9.3, "ωB97M-V": null}}, {"celsius": 200, "log10_per_second": {"r²SCAN+rVV10": -1.7, "HSE06-D3(BJ)": -3.2, "rev-vdW-DF2": -2.8, "RPBE": -6.9, "ωB97M-V": -3.9}, "spread_in_decades": 2.2}, {"celsius": 300, "log10_per_second": {"r²SCAN+rVV10": -1.1, "HSE06-D3(BJ)": -2.3, "rev-vdW-DF2": -2.0, "RPBE": -5.4, "ωB97M-V": -2.8}, "spread_in_decades": 1.7}, {"celsius": 400, "log10_per_second": {"r²SCAN+rVV10": -0.6, "HSE06-D3(BJ)": -1.6, "rev-vdW-DF2": -1.4, "RPBE": -4.3, "ωB97M-V": -2.1}, "spread_in_decades": 1.5}]}, {"of": "From the path's start over the saddle. The molecule can desorb instead, so this doesn't rank gases by how readily they react.", "rates": [{"celsius": 100, "log10_per_second": {"r²SCAN+rVV10": -3.6, "HSE06-D3(BJ)": -4.4, "rev-vdW-DF2": -3.4, "RPBE": -0.9, "ωB97M-V": -5.4}, "spread_in_decades": 2.0}, {"celsius": 200, "log10_per_second": {"r²SCAN+rVV10": -0.2, "HSE06-D3(BJ)": -0.9, "rev-vdW-DF2": -0.1, "RPBE": 1.9, "ωB97M-V": -1.7}, "spread_in_decades": 1.6}, {"celsius": 300, "log10_per_second": {"r²SCAN+rVV10": 2.0, "HSE06-D3(BJ)": 1.4, "rev-vdW-DF2": 2.1, "RPBE": null, "ωB97M-V": 0.8}, "spread_in_decades": 1.3}, {"celsius": 400, "log10_per_second": {"r²SCAN+rVV10": 3.5, "HSE06-D3(BJ)": 3.1, "rev-vdW-DF2": 3.6, "RPBE": null, "ωB97M-V": 2.5}, "spread_in_decades": 1.1}]}, {"of": "Backwards from the path's end over the saddle. The molecule can desorb instead, so this doesn't rank gases by how readily they react.", "rates": [{"celsius": 100, "log10_per_second": {"r²SCAN+rVV10": -14.1, "HSE06-D3(BJ)": -14.2, "rev-vdW-DF2": null, "RPBE": null, "ωB97M-V": -16.0}}, {"celsius": 200, "log10_per_second": {"r²SCAN+rVV10": -8.8, "HSE06-D3(BJ)": null, "rev-vdW-DF2": null, "RPBE": null, "ωB97M-V": -10.3}}]}]}, "notes": ["A separate search over sites and conformers found no product of this equation alone that lies more than 0.05 eV below this path's."], "states": {"about": "All of these are r²SCAN+rVV10's, unless a key names another method. An atom's number is its place in the cell, and a bonded neighbour is any atom within about 1.3 times the sum of the covalent radii, which at a saddle can be a mere contact. Energies count from the surface before the step, with any arriving gas far away. An imaginary wavenumber is from DFT's curvature along a direction that the optimiser's model gave, so its size is a lower limit. Stiff vibrations are the harmonic ones above 1300 cm⁻¹, of the atoms around the reacting bonds alone. A slab's gap and edges are those of the whole thin slab at its k-points, surface states and underside included, so they aren't the material's own. Where a molecule has no bound empty level, its LUMO is a state of its box. The dipole is the whole cell's, and is positive where its positive end is on top.", "in_order": [{"state": "the surface before the step", "is": "a minimum", "lengths_Å": {"Al105–C106": 1.94}, "stiff_vibrations_per_cm": [1451, 1452, 3006, 3081, 3086], "bonded_neighbours_Å": {"Al105": "O69 1.76, O82 1.79, O113 1.86, C106 1.94", "C106": "H108 1.09, H109 1.09, H107 1.09, Al105 1.94"}, "bader_charges_e": {"Al105": 2.51, "C106": -0.73}, "gap_eV": {"r²SCAN+rVV10": 1.86, "HSE06-D3(BJ)": 3.0}, "band_edges_from_the_vacuum_eV": {"r²SCAN+rVV10": {"highest_filled": -5.75, "lowest_empty": -3.89}, "HSE06-D3(BJ)": {"highest_filled": -6.57, "lowest_empty": -3.58}}, "dipole_e_Å": -0.29}, {"state": "the arriving gas", "is": "a molecule of H₂O", "lengths_Å": {"O121–H122": 0.96}, "stiff_vibrations_per_cm": [1642, 3811, 3913], "bonded_neighbours_Å": {"O121": "H122 0.96, H123 0.96", "H122": "O121 0.96"}, "bader_charges_e": {"O121": -1.13, "H122": 0.57}, "homo_lumo_gap_eV": {"r²SCAN+rVV10": 7.22, "HSE06-D3(BJ)": 7.97}}, {"state": "the path's start", "is": "a minimum", "energy_eV": -0.93, "lengths_Å": {"H122–C106": 5.47, "Al105–O121": 4.19, "O121–H122": 0.98, "Al105–C106": 1.94}, "stiff_vibrations_per_cm": [1449, 1454, 1650, 3009, 3083, 3090, 3397, 3665], "bonded_neighbours_Å": {"Al105": "O69 1.77, O82 1.78, O113 1.87, C106 1.94", "C106": "H108 1.09, H109 1.09, H107 1.09, Al105 1.94", "O121": "H123 0.97, H122 0.98", "H122": "O121 0.98"}, "bader_charges_e": {"Al105": 2.51, "C106": -0.73, "O121": -1.25, "H122": 0.63, "sum over the atoms from the gas": -0.02}, "gap_eV": {"r²SCAN+rVV10": 1.86, "HSE06-D3(BJ)": 2.99}, "dipole_e_Å": -0.34}, {"state": "the saddle", "is": "a saddle", "energy_eV": 0.37, "lengths_Å": {"H122–C106": 1.53, "Al105–O121": 1.9, "O121–H122": 1.13, "Al105–C106": 2.19}, "angles_deg": {"O121–H122–C106": 153, "Al105–C106–H122": 57, "H122–O121–Al105": 71, "C106–Al105–O121": 78}, "imaginary_wavenumber_per_cm": 906, "stiff_vibrations_per_cm": [1462, 1494, 1991, 2996, 3060, 3078, 3812], "bonded_neighbours_Å": {"Al105": "O82 1.80, O69 1.81, O113 1.85, O121 1.90, H122 1.87, C106 2.19", "C106": "H109 1.09, H108 1.09, H107 1.10, Al105 2.19", "O121": "H123 0.96, H122 1.13, Al105 1.90", "H122": "O121 1.13, Al105 1.87"}, "bader_charges_e": {"Al105": 2.57, "C106": -0.6, "O121": -1.31, "H122": 0.52}, "gap_eV": {"r²SCAN+rVV10": 1.86, "HSE06-D3(BJ)": 3.0}, "dipole_e_Å": -0.17}, {"state": "the path's end", "is": "a minimum", "energy_eV": -1.63, "lengths_Å": {"H122–C106": 1.09, "Al105–O121": 1.71, "O121–H122": 2.69, "Al105–C106": 3.8}, "bonded_neighbours_Å": {"Al105": "O121 1.71, O69 1.76, O82 1.78, O113 1.84", "C106": "H109 1.09, H122 1.09, H108 1.09, H107 1.09", "O121": "H123 0.95, Al105 1.71", "H122": "C106 1.09"}, "bader_charges_e": {"Al105": 2.58, "C106": -0.01, "O121": -1.44, "H122": 0.02}, "gap_eV": {"r²SCAN+rVV10": 1.85, "HSE06-D3(BJ)": 2.99}, "dipole_e_Å": -0.32}, {"state": "the surface after the step", "is": "a minimum", "lengths_Å": {"Al105–O121": 1.7}, "stiff_vibrations_per_cm": [3937], "bonded_neighbours_Å": {"Al105": "O121 1.70, O69 1.75, O82 1.78, O113 1.84", "O121": "H123 0.95, Al105 1.70"}, "bader_charges_e": {"Al105": 2.57, "O121": -1.44}, "gap_eV": {"r²SCAN+rVV10": 1.86, "HSE06-D3(BJ)": 2.99}, "band_edges_from_the_vacuum_eV": {"r²SCAN+rVV10": {"highest_filled": -5.88, "lowest_empty": -4.02}, "HSE06-D3(BJ)": {"highest_filled": -6.71, "lowest_empty": -3.72}}, "dipole_e_Å": -0.37}, {"state": "the leaving gas", "is": "a molecule of CH₄", "lengths_Å": {"H122–C106": 1.09}, "bonded_neighbours_Å": {"C106": "H109 1.09, H122 1.09, H107 1.09, H108 1.09", "H122": "C106 1.09"}, "bader_charges_e": {"C106": 0.02, "H122": -0.01}, "homo_lumo_gap_eV": {"r²SCAN+rVV10": 9.73, "HSE06-D3(BJ)": 10.18}}]}, "structures": {"about": "Positions in Å of the reacting groups and the atoms that hold them, with the vacuum along +z. The slab is periodic in its plane, so two bonded atoms may be printed a cell apart. The minima and saddles are r²SCAN+rVV10's.", "the path's start": "O69 -0.14 6.73 16.92; O82 0.47 4.26 17.10; Al105 -0.24 5.49 18.17; C106 0.37 5.62 20.01; H107 0.24 4.68 20.56; H108 -0.15 6.40 20.57; H109 1.44 5.85 20.04; O113 -2.11 5.50 18.13; O121 3.68 6.00 16.78; H122 4.64 6.08 16.63; H123 3.28 6.84 16.52", "the saddle": "O69 -0.33 6.67 16.91; O82 0.62 4.36 17.10; Al105 -0.28 5.43 18.22; C106 0.05 4.04 19.89; H107 -0.59 3.31 19.36; H108 -0.32 4.04 20.92; H109 1.05 3.59 19.89; O113 -2.13 5.46 18.22; O121 0.41 6.58 19.57; H122 0.42 5.52 19.96; H123 1.27 7.00 19.45", "the path's end": "O69 -0.17 6.71 16.94; O82 0.48 4.26 17.13; Al105 -0.38 5.44 18.14; C106 -0.77 1.96 19.61; H107 -0.90 2.10 18.53; H108 -1.67 1.49 20.02; H109 0.09 1.32 19.79; O113 -2.22 5.43 18.07; O121 -0.04 5.54 19.81; H122 -0.61 2.93 20.08; H123 0.83 5.42 20.17"}, "run_times": ["search for the lowest product with the learned potential PET-MAD and D3(BJ), 2 runs (123 to 125 atoms): 645 to 1,095 s each on 16 vCPUs (AMD EPYC).", "first guesses at the step's saddles with the learned potential PET-MAD and D3(BJ), 2 runs (123 to 125 atoms): 518 to 575 s each on 16 vCPUs (AMD EPYC).", "relaxations with a learned potential, and not DFT, 3 runs (118 to 123 atoms): 35 to 61 s each on one shared H100.", "checks of the proposed structures with the learned potential PET-MAD and D3(BJ), 3 runs (123 to 125 atoms): 56 to 154 s each on 8 vCPUs (AMD EPYC, Intel Xeon).", "r²SCAN+rVV10 relaxation in our DFT code, with the learned potential PET-MAD choosing the steps, 15 runs (105 to 123 atoms): 43 to 118 s each on 16 vCPUs (AMD EPYC, Intel Xeon).", "r²SCAN+rVV10 single point in our DFT code, with a search for lower electronic states, 18 runs (105 to 123 atoms): 60 to 149 s each on 16 vCPUs (AMD EPYC, AMD EPYC 9755, Intel Xeon).", "r²SCAN+rVV10 relaxation of a molecule in our DFT code, with the learned potential PET-MAD choosing the steps, 4 runs (3 to 20 atoms): 12 to 46 s each on 8 vCPUs (AMD EPYC, Intel Xeon).", "r²SCAN+rVV10 single point of a molecule in our DFT code, with a search for lower electronic states, 4 runs (3 to 20 atoms): 15 to 66 s each on 8 vCPUs (AMD EPYC, Intel Xeon).", "search for the step's paths with the learned potential PET-MAD and D3(BJ) (123 atoms): 4,771 s on 16 vCPUs (AMD EPYC).", "searches for saddles and their ends with a learned potential, and not DFT, 3 runs (123 atoms): 33 to 213 s each on one shared H100.", "turning groups about their bonds, with no energies: 4 s on 4 vCPUs (Intel Xeon).", "r²SCAN+rVV10 search for saddles and their ends in our DFT code, with the learned potential PET-MAD choosing the steps (123 atoms): 1,366 s on 16 vCPUs (Intel Xeon).", "rev-vdW-DF2 single point of a molecule in our DFT code, with a search for lower electronic states, 2 runs (3 to 5 atoms): 11 to 36 s each on 8 vCPUs (AMD EPYC, Intel Xeon).", "RPBE single point of a molecule in our DFT code, with a search for lower electronic states, 2 runs (3 to 5 atoms): 6 to 28 s each on 8 vCPUs (AMD EPYC, Intel Xeon).", "HSE06-D3(BJ) single point of a molecule in our DFT code, with a search for lower electronic states, 2 runs (3 to 5 atoms): 12 to 41 s each on 8 vCPUs (AMD EPYC, Intel Xeon).", "ωB97M-V single point of a molecule in our DFT code, with a search for lower electronic states, 2 runs (3 to 5 atoms): 34 to 73 s each on 8 vCPUs (AMD EPYC, Intel Xeon).", "rev-vdW-DF2 single point in our DFT code, with a search for lower electronic states (120 atoms): 68 s on 16 vCPUs (Intel Xeon).", "RPBE single point in our DFT code, with a search for lower electronic states (120 atoms): 30 s on 16 vCPUs (AMD EPYC).", "HSE06-D3(BJ) single point in our DFT code, with a search for lower electronic states (120 atoms): 17 s on one H100.", "ωB97M-V single point in our DFT code, with a search for lower electronic states (120 atoms): 27 s on one H100.", "rev-vdW-DF2 single points on 4 structures in our DFT code, with a search for lower electronic states (123 atoms): 407 s on 16 vCPUs (Intel Xeon).", "RPBE single points on 4 structures in our DFT code, with a search for lower electronic states (123 atoms): 132 s on 16 vCPUs (AMD EPYC).", "HSE06-D3(BJ) single points on 4 structures in our DFT code, with a search for lower electronic states (123 atoms): 108 s on one H100.", "ωB97M-V single points on 4 structures in our DFT code, with a search for lower electronic states (123 atoms): 106 s on one H100.", "r²SCAN+rVV10 force constants by finite differences in our DFT code, 5 runs (118 to 123 atoms): 477 to 1,315 s each on 16 vCPUs (AMD EPYC, AMD EPYC 9755, Intel Xeon, Intel Xeon 6975P-C).", "r²SCAN+rVV10 force constants by finite differences in our DFT code, 2 runs (3 to 5 atoms): 35 to 215 s each on 8 vCPUs (AMD EPYC, Intel Xeon)."]}